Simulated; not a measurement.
{"formula": "Sr4Pt2Ag", "space_group": "Cm", "property": "plasma frequency and Fermi velocity", "method": {"name": "r²SCAN", "program": "The DFT code and BoltzTraP2 26.3.1", "known_error": "In our tests on 28 metals, its plasma frequencies missed the measured ones by 13% in the median and were mostly too high, most of all in the magnets Fe and FeSn, at 1.7 and 2.6 times the measured."}, "notes": ["BoltzTraP2 interpolated the bands from 355 irreducible k-points. The sums over the Fermi surface are at 300 K, without spin–orbit coupling. The plasma frequency is Drude's, unscreened. All electrons are taken to have one mean free path λ, which isn't calculated. Correlations that make electrons heavier are left out."], "structure": {"cell": {"a": 12.215, "b": 9.335, "c": 8.268, "beta": 109.15}, "sites": [["Sr", "2a", 0, 0, 0], ["Sr", "2a", 0.0078, 0, 0.5261], ["Sr", "2a", 0.4847, 0, 0.9978], ["Sr", "2a", 0.4943, 0, 0.5154], ["Sr", "4b", 0.2173, 0.238, 0.8684], ["Sr", "4b", 0.2368, 0.2333, 0.3761], ["Pt", "2a", 0.2749, 0, 0.1447], ["Pt", "2a", 0.282, 0, 0.6513], ["Pt", "4b", 0.4371, 0.2518, 0.7276], ["Ag", "2a", 0.781, 0, 0.153], ["Ag", "2a", 0.7856, 0, 0.6496]], "relaxed_in": "r²SCAN", "starting_structure": "a calculated one from the Alexandria database"}, "values": {"plasma_frequency_eV": 2.34, "rms_fermi_velocity_1e5_m_per_s": 4.45, "resistivity_times_mean_free_path_1e-16_ohm_m2": 43.2, "lowest_plasma_frequency_eV": 1.71, "highest_plasma_frequency_eV": 2.84, "resistivity_times_mean_free_path_along_best_axis_1e-16_ohm_m2": 29.9, "resistivity_times_mean_free_path_along_worst_axis_1e-16_ohm_m2": 74.9}, "ground_state": {"method": "r²SCAN", "program": "dft", "energy_above_hull_meV_per_atom": 30, "magnetic_order": "none"}, "notes_on_the_results": {"notes": ["The plasma frequency is 2.84 eV at 15° from a, 2.32 at 15° from the normal to the ab plane and 1.71 along b, with a root mean square of 2.34. On their own k-mesh, these sums have 0.34 states per eV and atom at the Fermi level.", "The resistivity times λ is 29.9 × 10⁻¹⁶ Ω m² at 4° from a, 44.1 at 4° from the normal to the ab plane and 74.9 along b, with a harmonic mean of 43.2."]}, "run_times": {"this_property": ["r²SCAN single point with band energies, 5 runs (14 atoms, 100 k-points): from 37 s (bands at 55 k-points) to 79 s (bands at 320 k-points) on 16 vCPUs (AMD EPYC), summing to 4.6 min.", "BoltzTraP2, band interpolation and Boltzmann transport, 3 runs (14 atoms): from 2 s (5 bands, 55 irreducible k-points) to 4 s (6 bands, 355 irreducible k-points) on 4 vCPUs (AMD EPYC), summing to 9 s.", "Together these used 75 vCPU-minutes."]}}